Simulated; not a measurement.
{"formula": "AlSiAsS", "space_group": "P3m1", "property": "relaxed structure and formation energy", "method": {"name": "r²SCAN+rVV10", "program": "our DFT code", "known_error": "On layered crystals in our tests, it missed measured formation enthalpies by 0.08 eV per atom and volumes by 1.9% on average. Its competing phases and elements may have used any of our builds. Put on one zero, their energies agreed within 0.13 meV per atom in nine of ten, but about one magnetic run in fifty ended in another state."}, "notes": ["The hull is built from a list of measured and predicted phases of these elements, in the same method. Most of those were relaxed by a learned potential and then loosely by DFT, which in a few left the potential's cell as it was.", "Our list of phases has no other structure of this formula, so none was compared.", "The gap in r²SCAN+rVV10 is typically 20 to 30% too narrow, by our tests."], "structure": {"cell": {"a": 3.641, "c": 7.882}, "sites": [["Al", "1a", 0, 0, 0], ["Si", "1a", 0, 0, 0.3082], ["As", "1b", "1/3", "2/3", 0.4474], ["S", "1c", "2/3", "1/3", 0.8759]], "relaxed_in": "r²SCAN+rVV10", "before_relaxation": {"source": "a calculated one from the Alexandria database", "space_group": "P3m1", "cell": {"a": 3.665, "c": 8.839}, "sites": [["Al", "1a", 0, 0, 0], ["Si", "1a", 0, 0, 0.2759], ["As", "1b", "1/3", "2/3", 0.4034], ["S", "1c", "2/3", "1/3", 0.887]]}}, "values": {"formation_energy_eV_per_atom": -0.562, "energy_above_hull_meV_per_atom": 102, "cohesive_energy_eV_per_atom": 4.24, "band_gap_eV": 1.34, "gap_is_direct": false, "least_direct_gap_eV": 2.33, "density_g_per_cm3": 2.97, "volume_Å3_per_atom": 22.62, "magnetic_order": "none", "dimensions_of_bonding": 2, "is_polar": true, "nearest_neighbours_Å": {"Al–S": 2.32, "Si–As": 2.37}, "neighbours": {"Al": "3 S at 2.32 Å and 1 Si at 2.43 Å [AlS₃Si tetrahedron, angles 103 to 115°]", "Si": "3 As at 2.37 Å and 1 Al at 2.43 Å [SiAs₃, with angles of 100°]", "As": "3 Si at 2.37 Å", "S": "3 Al at 2.32 Å"}, "shortest_distances_of_other_pairs_Å": {"Al–Al": 3.64, "Si–Si": 3.64}, "lowest_mixture_of_other_formulas": [{"formula": "Al2S3", "space_group": "I4_1/amd", "share_of_atoms": 0.417, "formation_energy_eV_per_atom": -1.26, "structure_is_from": "the Materials Project"}, {"formula": "SiAs", "space_group": "Cmc2_1", "share_of_atoms": 0.333, "formation_energy_eV_per_atom": -0.113, "structure_is_by_analogy": true}, {"formula": "AlAs", "space_group": "F-43m", "share_of_atoms": 0.167, "formation_energy_eV_per_atom": -0.608, "structure_is_from": "the Materials Project"}, {"formula": "Si", "share_of_atoms": 0.083}], "energy_above_that_mixture_meV_per_atom": 102}, "repeats": [{"of": "relaxation and ground state", "report": ["VASP relaxed AlSiAsS again in r²SCAN+rVV10, from our DFT code's structure but with its own starting spins, with VASP's own PAW files and energies of the elements. Our DFT code's values are in brackets.", "It has space group P3m1, with a = 3.639 Å (3.641 Å), c = 7.866 Å (7.882 Å), and no atom shifted by more than 0.004 Å within the cell.", "Formation energy: −0.562 eV per atom (−0.562).", "Volume: 22.55 Å³ per atom (22.62).", "Gap: 1.32 eV (1.34)."], "run_times": {"this_calculation": ["The learned potential PET-OMat, finite-difference Hessian to precondition DFT's relaxation, 2 runs (4 atoms): 8 to 9 s each on 4 vCPUs (Intel Xeon)."]}}], "notes_on_the_results": {"notes": ["DFT reaches this structure both by itself and after a learned potential has taken the relaxation's first steps. No distortion of lower symmetry was looked for, except any that an order of spins or orbitals brings, so the crystal may be unstable against one.", "Through its 3 S, Al shares corners with 6 Al (Al–S–Al 103°). Through its 3 As, Si shares corners with 6 Si (Si–As–Si 100°).", "The strongest bonds, judged by their lengths, form layers, and the shortest contact between those is As–S at 3.98 Å.", "The formation energy is relative to fcc Al, diamond Si, grey As and orthorhombic S₈.", "No moments survive from a start with parallel spins.", "The band gap is indirect, from A to L. The least direct gap lies at a point near k = (0.32, 0, 0.2). Here k is in the reciprocal axes of the conventional cell."]}, "run_times": {"relaxation_and_ground_state": ["The learned potential PET-MAD, first guess at the structure, which DFT may not use (4 atoms): 21 s on 4 vCPUs (AMD EPYC).", "Our DFT code, r²SCAN+rVV10 single point, 2 runs (4 atoms, 144 k-points, spin-polarised): 8 to 9 s each on 4 vCPUs (AMD EPYC).", "Our DFT code, r²SCAN+rVV10 relaxation, 5 runs (4 atoms): from 4 s (72 k-points, 2 steps) to 15 s (500 k-points, 3 steps) on 4 vCPUs (AMD EPYC), summing to 43 s.", "Our DFT code, r²SCAN+rVV10 single point with band energies, 4 runs (4 atoms, 144 k-points): from 5 s (bands at 71 k-points) to 8 s (bands at 19 k-points) on 4 vCPUs (AMD EPYC), summing to 27 s.", "Together these used 7.2 vCPU-minutes."]}}